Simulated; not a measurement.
{"formula": "ScPd6Ag", "space_group": "P4/mmm", "property": "electric field gradients and quadrupole couplings", "method": {"name": "r²SCAN", "program": "our DFT code", "known_error": "In our tests on 74 crystals, 83 quadrupole couplings of various elements lay typically 10% from the measured ones, and within 25% four times in five, though small ones can be far off."}, "notes": ["The gradients are for atoms at rest. Vzz is the tensor's principal value of largest size. A coupling is the size of eQVzz/h, for the isotope's tabulated quadrupole moment Q (Stone, IAEA, INDC(NDS)-0833, 2021). A site's number counts its element's sites in the structure's order."], "caution": "Some of these results are doubtful; see the notes after them.", "structure": {"cell": {"a": 3.959, "c": 7.963}, "sites": [["Sc", "1a", 0, 0, 0], ["Pd", "1c", 0.5, 0.5, 0], ["Pd", "1d", 0.5, 0.5, 0.5], ["Pd", "4i", 0, 0.5, 0.2476], ["Ag", "1b", 0, 0, 0.5]], "relaxed_in": "r²SCAN", "starting_structure": "a calculated one from the Alexandria database"}, "values": {"sites": {"Sc": {"Vzz_1e21_V_per_m2": -0.43, "asymmetry": 0.0, "Vzz_axis": "along c", "isotope": "45Sc", "quadrupole_coupling_size_MHz": 2.27, "highest_NQR_line_MHz": 0.487}, "Pd1": {"Vzz_1e21_V_per_m2": -8.62, "asymmetry": 0.0, "isotope": "105Pd", "quadrupole_coupling_size_MHz": 138, "highest_NQR_line_MHz": 41.3}, "Pd2": {"Vzz_1e21_V_per_m2": 0.55, "asymmetry": 0.0, "isotope": "105Pd", "quadrupole_coupling_size_MHz": 8.8, "highest_NQR_line_MHz": 2.64}, "Pd3": {"Vzz_1e21_V_per_m2": -4.25, "asymmetry": 0.1, "isotope": "105Pd", "quadrupole_coupling_size_MHz": 67.9, "highest_NQR_line_MHz": 20.3}, "Ag": {"Vzz_1e21_V_per_m2": 0.37, "asymmetry": 0.0}}}, "ground_state": {"method": "r²SCAN", "program": "our DFT code", "energy_above_hull_meV_per_atom": 24, "magnetic_order": "none"}, "notes_on_the_results": {"notes": ["The gradient at Pd1, Pd2 and Pd3 is what is left of large parts that cancel. In our repeats of gradients over 0.3 × 10²¹ V/m² that passed our other checks, our DFT code's and VASP's sizes differed by over a quarter at 3 of 36 sites of Pd and 12 of 55 of Pt.", "At Pd1, Pd2, Pd3 and Ag, a coarser mesh of k-points may change the gradient by up to a quarter, or by 0.04 × 10²¹ V/m² where it is small."]}, "run_times": {"this_property": ["Our DFT code, r²SCAN single point with electric field gradients (8 atoms, 3,150 k-points): 24 s on 16 vCPUs (AMD EPYC).", "Our DFT code, r²SCAN single point with electric field gradients (8 atoms, 1,536 k-points): 32 s on 4 vCPUs (AMD EPYC).", "Together these used 8.5 vCPU-minutes."]}}